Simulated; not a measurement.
{"formula": "AsSeI", "space_group": "P2_1/c", "property": "the gap in a hybrid made for molecules, with unscreened exchange at long range", "method": {"name": "a long-range corrected hybrid, starting from the crystal as relaxed in r²SCAN+rVV10", "program": "dft", "settings": {"hybrid": "LC-wPBE"}, "run_in": "LC-ωPBE", "as_run": ["The DFT code calculated the crystal as relaxed in r²SCAN+rVV10, with no atom moved, in LC-ωPBE, which has no exact exchange at short range and 100% at long range, on PBE."], "in_general": "CAM-B3LYP (Yanai et al., 2004) and LC-ωPBE (Vydrov and Scuseria, 2006) lack a crystal's screening. Spin–orbit coupling and zero-point motion are left out. Allowing for those, in our tests CAM-B3LYP's gaps were 1 to 3 eV too wide in semiconductors and main-group oxides, and LC-ωPBE's 4 to 5, reaching 5 and 7 with partly filled d shells. CAM-B3LYP was within about 1 eV in alkali halides and alkaline-earth fluorides. The DFT code gives the levels and the moments. Our own scripts find the band edges, taking levels between the k-mesh's points from a like hybrid of shorter range.", "caveats": ["Spin–orbit coupling, which is left out, may narrow this gap. In our tests on 207 iodides, pooled over methods from PBE and r²SCAN to hybrids and G₀W₀, it took 0.2 eV off the gap in the median, and up to 0.5."]}, "notes": ["The DFT code calculated the crystal as relaxed in r²SCAN+rVV10, with no atom moved, in LC-ωPBE, which has no exact exchange at short range and 100% at long range, on PBE."], "structure": {"cell": {"a": 8.903, "b": 4.097, "c": 13.001, "beta": 130.51}, "sites": [["As", "4e", 0.2207, 0.1269, 0.3616], ["Se", "4e", 0.0882, 0.5458, 0.1853], ["I", "4e", 0.3587, -0.0036, 0.0808]], "relaxed_in": "r²SCAN+rVV10", "starting_structure": "a measured one from the Crystallography Open Database"}, "values": {"band_gap_by_LC-ωPBE_in_eV": 6.56}, "notes_on_the_results": {"notes": ["Band gap (LC-ωPBE): 6.56 eV, indirect, from Γ to the zone-boundary point k = (0.5, 0, 0). The least direct gap is 6.62 eV, at the zone-boundary point k = (0.5, 0, 0). Spin–orbit coupling, which is left out, may narrow this gap. In our tests on 207 iodides, pooled over methods from PBE and r²SCAN to hybrids and G₀W₀, it took 0.2 eV off the gap in the median, and up to 0.5. r²SCAN+rVV10's own gap is 1.58 eV, and its least direct gap is 1.64 eV. Here k is in the reciprocal axes of the conventional cell."]}, "run_times": {"this_calculation": ["LC-ωPBE single point (12 atoms, 30 k-points): 99 s on 16 vCPUs (AMD EPYC).", "The DFT code, double-range-separated hybrid single point with band energies (12 atoms, 30 k-points, bands at 3 k-points): 3.4 min on 16 vCPUs (Intel Xeon).", "Together these used 80 vCPU-minutes."]}}